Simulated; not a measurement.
{"formula": "C13H16O4S2", "space_group": "P2_1", "property": "orbital make-up of the electronic states", "method": {"name": "r²SCAN+rVV10, with Löwdin's projections of the states", "program": "our DFT code", "known_error": "In our tests on 61 crystals, our DFT code and VASP agreed within 0.05 eV on a centre and 1 point on a share nine times in ten, but another choice of orbitals often changes a share by 10 to 60% of itself, and typically moves a centre by 0.1 eV, or by 0.3 for an early metal's d and 0.7 for a metal's p."}, "notes": ["Our DFT code projects the states on free atoms' orbitals, made orthogonal by Löwdin's method, and our own script averages over energy, so counts and shares are approximate.", "A shell's centre is the mean energy of the middle 80% of its filled states, over all its element's atoms, and its marks are the means around their 10% and 90% points. Its count includes its share of the bonds, so a formally empty shell has one too.", "Energies are from the valence-band top, and states are counted down to −12 eV. A shell may have gaps between its marks, so its centre is a mean and needn't be a level. Weight in a distant band can pull a mark far out, and the centre too.", "The shares of the highest filled and the lowest empty state are means over any states that are degenerate with them. Those within 0.3 eV can differ, since a flatter band nearby can outweigh that state.", "The rest of the states lies in shells that aren't named, such as most elements' outer s, or in no orbital, as between the atoms.", "The remaining notes are on the crystal's structure and ground state.", "In a crystal of molecules, the gap in r²SCAN+rVV10 was typically 35 to 45% narrower than by G₀W₀ in our tests."], "caution": "Some of these results are doubtful; see the notes after them.", "structure": {"cell": {"a": 9.822, "b": 5.76, "c": 12.212, "beta": 104.16}, "sites": [["C", "2a", 0.0095, 0, 0.3153], ["C", "2a", 0.0232, 0.8528, 0.7951], ["C", "2a", 0.0427, 0.139, 0.2324], ["C", "2a", 0.0914, 0.5713, 0.6293], ["C", "2a", 0.1223, 0.9279, 0.7393], ["C", "2a", 0.1564, 0.7854, 0.6575], ["C", "2a", 0.2673, 0.4228, 0.9605], ["C", "2a", 0.3263, 0.5098, 0.2768], ["C", "2a", 0.377, 0.5261, 0.1854], ["C", "2a", 0.4321, 0.4081, 0.3739], ["C", "2a", 0.4528, 0.8136, 0.6819], ["C", "2a", 0.4685, 0.5538, 0.7017], ["C", "2a", 0.4734, 0.9462, 0.7951], ["H", "2a", 0.0031, 0.4611, 0.1405], ["H", "2a", 0.0629, 0.8363, 0.3382], ["H", "2a", 0.119, 0.0785, 0.188], ["H", "2a", 0.1198, 0.4635, 0.5657], ["H", "2a", 0.1714, 0.0964, 0.7575], ["H", "2a", 0.1999, 0.2902, 0.9833], ["H", "2a", 0.2179, 0.4976, 0.8783], ["H", "2a", 0.2238, 0.5675, 0.2831], ["H", "2a", 0.3711, 0.3539, 0.9617], ["H", "2a", 0.3903, 0.4877, 0.7437], ["H", "2a", 0.3879, 0.273, 0.4178], ["H", "2a", 0.4048, 0.0978, 0.7884], ["H", "2a", 0.4277, 0.0207, 0.2431], ["H", "2a", 0.4528, 0.8361, 0.862], ["H", "2a", 0.4583, 0.4587, 0.6231], ["H", "2a", 0.4707, 0.5451, 0.4358], ["O", "2a", 0.1498, 0.7277, 0.0693], ["O", "2a", 0.2737, 0.1301, 0.5764], ["O", "2a", 0.2719, 0.7407, 0.487], ["O", "2a", 0.3786, 0.8264, 0.0281], ["S", "2a", 0.2867, 0.6537, 0.0588], ["S", "2a", 0.2842, 0.88, 0.5876]], "relaxed_in": "r²SCAN+rVV10", "starting_structure": "a measured one from the Crystallography Open Database"}, "values": {"filled_shells": {"C 2p": {"electrons_per_atom": 3.0, "centre_eV": -3.89, "lower_mark_eV": -8.3, "upper_mark_eV": -0.4}, "H 1s": {"electrons_per_atom": 0.7, "centre_eV": -4.74, "lower_mark_eV": -9.4, "upper_mark_eV": -2.0}, "O 2p": {"electrons_per_atom": 4.8, "centre_eV": -2.48, "lower_mark_eV": -6.0, "upper_mark_eV": -0.8}, "S 3p": {"electrons_per_atom": 1.8, "centre_eV": -6.26, "lower_mark_eV": -10.1, "upper_mark_eV": -3.4}}, "shares_within_0.3_eV_of_the_valence_band_top_percent": {"C 2p": 81, "O 2p": 10, "H 1s": 6, "the rest": 2}, "shares_within_0.3_eV_of_the_conduction_band_bottom_percent": {"C 2p": 83, "S 3p": 4, "O 2p": 3, "H 1s": 2, "the rest": 9}, "shares_of_the_highest_filled_state_percent": {"C 2p": 75, "O 2p": 15, "H 1s": 8, "the rest": 2}, "shares_of_the_lowest_empty_state_percent": {"C 2p": 84, "S 3p": 3, "O 2p": 3, "H 1s": 1, "the rest": 9}}, "ground_state": {"method": "r²SCAN+rVV10", "program": "our DFT code", "energy_above_hull_meV_per_atom": 204, "magnetic_order": "none"}, "notes_on_the_results": {"notes": ["What a shell has below the lowest energy that is counted, as in the 2s bands of N, O and F, is left out, so its count can be short. That limit may run through a band here, so the marks and centres of S 3p may depend on it."]}, "run_times": {"this_property": ["Our DFT code, r²SCAN+rVV10 single point with density of states (70 atoms, 45 k-points, 300-point k-mesh for the density of states): 4.0 min on 16 vCPUs (AMD EPYC)."]}}